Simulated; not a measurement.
{"formula": "MnCrF4", "space_group": "P2_1/c", "property": "magnetic ordering temperature, exchange couplings and magnons", "method": {"name": "r²SCAN+U (U = 1.7 eV on Mn and 1 eV on Cr) fit to collinear orders' energies, with a classical Monte Carlo", "program": "The DFT code and UppASD 6.0.2", "known_error": "On oxides and fluorides with a U it was mostly too low, and came within a quarter of the measured ordering temperature for 7 of 9 in our first test but only 1 of 11 in a second, where it gave 0.1 to 2 times the measured one, and it was far too high for a ferromagnetic iodide."}, "notes": ["These values belong to the calculated collinear order, which may well not be the real one, and another order would have others.", "The couplings are from the energies of collinear orders, with the relaxed crystal held. 27 runs were made, in cells of up to 24 atoms. The k-meshes have 32 to 60 points.", "The model leaves out anisotropy, which can hold a collinear order against a small gain.", "The Curie–Weiss temperature is much rougher than an ordering temperature, and can have the wrong sign where couplings compete.", "A coupling's neighbours are the number of such pairs that an atom of its first site has, on average.", "With a U the couplings and magnons may still be too strong. Classical spins order too low, which can hide that in the temperature.", "The remaining notes are on the crystal's structure and ground state.", "In our tests on five chlorides and bromides, the gap in r²SCAN with a U was up to 1.5 eV too narrow. We have tested no fluoride, whose gap may be several eV too narrow.", "r²SCAN+U can choose the wrong magnetic order, or give one to a crystal that really has none."], "caution": "Some of these results are doubtful; see the notes after them.", "values": {"neel_temperature_K": null, "mean_field_temperature_K": null, "curie_weiss_temperature_K": -7.8, "model_keeps_the_order": false, "magnon_bandwidth_meV": null, "mean_spins_with_what_they_induce_μB": {"Mn": 5.0, "Cr": 4.0}, "chief_couplings": [{"pair": "Mn–Cr", "distance_Å": 3.39, "neighbours": 2, "spins": "parallel", "J_meV": 1.41}, {"pair": "Mn–Cr", "distance_Å": 3.73, "neighbours": 2, "spins": "opposed", "J_meV": -0.87}, {"pair": "Mn–Cr", "distance_Å": 3.73, "neighbours": 2, "spins": "opposed", "J_meV": -0.48}, {"pair": "Mn–Cr", "distance_Å": 4.79, "neighbours": 2, "spins": "parallel", "J_meV": 0.09}, {"pair": "Mn–Cr", "distance_Å": 5.9, "neighbours": 2, "spins": "parallel", "J_meV": 0.11}, {"pair": "Mn–Cr", "distance_Å": 6.24, "neighbours": 2, "spins": "opposed", "J_meV": 0.08}, {"pair": "Mn–Mn", "distance_Å": 3.87, "neighbours": 4, "spins": "opposed", "J_meV": -1.73}, {"pair": "Mn–Mn", "distance_Å": 4.83, "neighbours": 2, "spins": "parallel", "J_meV": -0.02}, {"pair": "Mn–Mn", "distance_Å": 6.0, "neighbours": 4, "spins": "opposed", "J_meV": 0.01}, {"pair": "Mn–Mn", "distance_Å": 6.04, "neighbours": 2, "spins": "parallel", "J_meV": -0.03}, {"pair": "Cr–Cr", "distance_Å": 3.87, "neighbours": 4, "spins": "opposed", "J_meV": 0.94}, {"pair": "Cr–Cr", "distance_Å": 5.7, "neighbours": 2, "spins": "parallel", "J_meV": 0.03}, {"pair": "Cr–Cr", "distance_Å": 6.0, "neighbours": 4, "spins": "opposed", "J_meV": 0.02}, {"pair": "Cr–Cr", "distance_Å": 6.04, "neighbours": 2, "spins": "parallel", "J_meV": 0.04}]}, "structure": {"cell": {"a": 5.697, "b": 4.83, "c": 6.037, "beta": 109.39}, "sites": [["Mn", "2a", 0, 0, 0], ["Cr", "2d", 0.5, 0, 0.5], ["F", "4e", 0.1633, 0.186, 0.3437], ["F", "4e", 0.3364, 0.7068, 0.6189]], "relaxed_in": "r²SCAN+U (U = 1.7 eV on Mn and 1 eV on Cr)", "starting_structure": "a calculated one from the Alexandria database"}, "ground_state": {"method": "r²SCAN+U", "program": "dft", "energy_above_hull_meV_per_atom": 15, "magnetic_order": "antiferromagnetic"}, "notes_on_the_results": {"notes": ["They are fitted to E = −Σ J e·e over pairs of unit vectors, so a positive J favours parallel spins. There are 16 couplings, out to 6.2 Å, which take in those of longer bonds. Of the couplings, 2 are too small to tell from none, and taken as none. The fit has no separate term for 2 bonds within that reach, the shortest at 5.90 Å, so their couplings are either missing or taken in by others. The fit misses the energies by 0.01 meV per spin, where those energies span 6.3 meV per spin.", "All of one atom's couplings add up to: Mn +12.5, Cr +2.04 meV. In such a sum each counts as positive where it favours this order. In the model, parallel spins lie 4.0 meV per spin above this order, with the structure held.", "Cooled in UppASD, the model ends in a spiral or canted state, 0.13 meV per spin below this order. That gain is 3.3% of the cooled state's energy. In that state the Mn–Cr pairs at 3.73 Å that are opposed in this order have a mean cosine of −0.73, and the Cr–Cr pairs at 3.87 Å that are opposed in this order have a mean cosine of −0.11.", "In a classical Monte Carlo (UppASD) the cooled state orders at 24 K, against 36 K in mean field. Since that state isn't the collinear order that was calculated, neither of its temperatures is given as a value.", "With the same couplings, quantum spins that all had one S would have mean-field and Curie–Weiss temperatures (S + 1)/S times as large as these classical ones. But the model's moments differ in size, and if the real spins do too, no such factor holds.", "The remaining notes are on the crystal's structure and ground state.", "The lowest calculated mixture of competing phases rests on the fitted energy of Cr, with which that metal's compounds are usually off by 0.1 eV for each of its atoms, and seldom by over 0.3. Alloys and other metal-rich compounds of Cr are left out in r²SCAN+U, and one of them might lower the mixture."]}, "run_times": {"this_property": ["r²SCAN+U single point, 26 runs (spin-polarised): from 14 s (12 atoms, 60 k-points) to 43 s (24 atoms, 32 k-points) on 4 vCPUs (AMD EPYC), summing to 10 min.", "r²SCAN+U single point (24 atoms, 32 k-points, spin-polarised): 10 s on 16 vCPUs (AMD EPYC).", "UppASD, classical Heisenberg Monte Carlo temperature scan with the model's ground state (4 spins and 48 couplings per cell, supercells of some thousands of spins): 30 s on 16 vCPUs (AMD EPYC).", "Together these used 52 vCPU-minutes."]}}